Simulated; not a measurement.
{"formula": "La7Sn", "space_group": "Fm-3m", "property": "Bader charges", "method": {"name": "r²SCAN, with Bader's analysis of the density", "program": "our DFT code", "known_error": "In our tests on over 100 crystals, our DFT code's and VASP's mean charges of an element differed by 0.01 e in the median, and by about 0.3 e at most, in perchlorates, where our DFT code's match a calculation with all the electrons."}, "notes": ["Sites are numbered by element in the order of the structure's list, and are given only where an element's atoms differ by 0.05 e or more.", "A Bader charge is not an oxidation state: in a salt it's usually smaller, and in an alloy it also counts how the atoms share the space.", "Our own script averages the atoms' charges, and gives any maximum of the density on a bond between two like atoms of a non-metal or metalloid to those atoms.", "Electrons between the atoms, as in an electride, count as an atom's unless the density has a maximum there.", "The values leave out spin–orbit coupling."], "values": {"mean_charges_e": {"La": 0.27, "Sn": -1.87}, "charges_of_unlike_sites_e": {"La1": -0.14, "La2": 0.33}, "mean_basin_volumes_Å3": {"La": 32.4, "Sn": 43.7}}, "structure": {"cell": {"a": 10.271}, "sites": [["La", "4a", 0, 0, 0], ["La", "24d", 0, 0.25, 0.25], ["Sn", "4b", 0.5, 0.5, 0.5]], "relaxed_in": "r²SCAN", "starting_structure": "a calculated one from the Alexandria database"}, "ground_state": {"method": "r²SCAN", "program": "our DFT code", "energy_above_hull_meV_per_atom": 56, "magnetic_order": "none"}, "run_times": {"this_property": ["Our DFT code, r²SCAN single point with Bader charges (8 atoms, 7×7×7 k-mesh): 15 s on 4 vCPUs (AMD EPYC)."]}}